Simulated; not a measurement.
{"formula": "K3La3SnS8", "space_group": "R-3m", "property": "orbital make-up of the electronic states", "method": {"name": "r²SCAN+rVV10, with Löwdin's projections of the states", "program": "our DFT code", "known_error": "In our tests on 61 crystals, our DFT code and VASP agreed within 0.05 eV on a centre and 1 point on a share nine times in ten, but another choice of orbitals often changes a share by 10 to 60% of itself, and typically moves a centre by 0.1 eV, or by 0.3 for an early metal's d and 0.7 for a metal's p."}, "notes": ["Our DFT code projects the states on free atoms' orbitals, made orthogonal by Löwdin's method, and our own script averages over energy, so counts and shares are approximate.", "A shell's centre is the mean energy of the middle 80% of its filled states, over all its element's atoms, and its marks are the means around their 10% and 90% points. Its count includes its share of the bonds, so a formally empty shell has one too.", "Energies are from the valence-band top, and states are counted down to −12 eV, or −17 for K 3p, La 5d, Sn 5s, Sn 5p and S 3p. A shell may have gaps between its marks, so its centre is a mean and needn't be a level. Weight in a distant band can pull a mark far out, and the centre too.", "The shares of the highest filled and the lowest empty state are means over any states that are degenerate with them. Those within 0.3 eV can differ, since a flatter band nearby can outweigh that state.", "The rest of the states lies in shells that aren't named, such as most elements' outer s, or in no orbital, as between the atoms. Most metals' empty p shells aren't projected on, so their neighbours' counts and shares take in part of that weight.", "The d shell of La is wide enough to take in part of the neighbours' states, so its weight in the filled states can be too high.", "The f shell of La is empty in the free atom, so its count is mixed in from other states, and its weight in the filled states depends much on the projection.", "These states are calculated without spin–orbit coupling, which would split Sn 5p.", "The remaining notes are on the crystal's structure and ground state.", "The gap in r²SCAN+rVV10 is typically 20 to 30% too narrow, by our tests."], "values": {"filled_shells": {"K 3p": {"electrons_per_atom": 6.0, "centre_eV": -12.36, "lower_mark_eV": -12.5, "upper_mark_eV": -12.1}, "La 5d": {"electrons_per_atom": 1.7, "centre_eV": null, "lower_mark_eV": null, "upper_mark_eV": -0.7}, "La 4f": {"electrons_per_atom": 0.2, "centre_eV": -0.58, "lower_mark_eV": -3.9, "upper_mark_eV": -0.1}, "Sn 5s": {"electrons_per_atom": 1.2, "centre_eV": -6.8, "lower_mark_eV": -11.7, "upper_mark_eV": -5.6}, "Sn 5p": {"electrons_per_atom": 1.9, "centre_eV": null, "lower_mark_eV": null, "upper_mark_eV": -2.3}, "S 3p": {"electrons_per_atom": 4.9, "centre_eV": -1.05, "lower_mark_eV": -2.7, "upper_mark_eV": -0.2}}, "shares_within_0.3_eV_of_the_valence_band_top_percent": {"S 3p": 92, "La 4f": 3, "La 5d": 2, "the rest": 3}, "shares_within_0.3_eV_of_the_conduction_band_bottom_percent": {"La 5d": 40, "Sn 5s": 27, "S 3p": 23, "La 4f": 1, "the rest": 9}, "shares_of_the_highest_filled_state_percent": {"S 3p": 92, "La 4f": 6, "the rest": 2}, "shares_of_the_lowest_empty_state_percent": {"La 5d": 41, "Sn 5s": 27, "S 3p": 20, "the rest": 12}}, "structure": {"cell": {"a": 8.324, "c": 22.122}, "sites": [["K", "9d", 0.5, 0, 0.5], ["La", "9e", 0.5, 0, 0], ["Sn", "3a", 0, 0, 0], ["S", "6c", 0, 0, 0.2629], ["S", "18h", 0.151, 0.849, 0.0662]], "relaxed_in": "r²SCAN+rVV10", "starting_structure": "a calculated one from the Alexandria database"}, "ground_state": {"method": "r²SCAN+rVV10", "program": "our DFT code", "energy_above_hull_meV_per_atom": 65, "magnetic_order": "none"}, "notes_on_the_results": {"notes": ["Part of La 5d lies far down, among the s bands, which pull its lower mark down to −10.9 eV, and can pull its centre too, which comes out at −2.62 eV, so neither is given as a value.", "Part of Sn 5p lies far down, among the s bands, which pull its lower mark down to −11.1 eV, and can pull its centre too, which comes out at −4.81 eV, so neither is given as a value.", "The highest energy at which K 3p holds most of the states is −12.22 eV, and the next band begins 0.20 eV above that."]}, "run_times": {"this_property": ["Our DFT code, r²SCAN+rVV10 single point with density of states (15 atoms, 4×4×4 k-mesh, 8×8×8 k-mesh for the density of states): 21 s on 16 vCPUs (Intel Xeon)."]}}